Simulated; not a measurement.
{"formula": "Cu(C2SO4F3)2·4H2O", "space_group": "P-1", "property": "refractive index and optical absorption", "method": {"name": "r²SCAN+rVV10 by independent particles, moved to HSE06's gap, without excitons, local fields, phonons or spin–orbit coupling", "program": "dft", "known_error": "We have no test on magnets, and in our tests on 54 other crystals with direct gaps over 1.2 eV, it missed the refractive index measured below the gap by 3% on average."}, "notes": ["The onsets share the error of HSE06's gap. In our tests on nine magnetic oxides of copper, HSE06's gap was always wider than the measured one, by 1.4 eV on average.", "Coordinates of k are in the reciprocal axes of the conventional cell.", "The remaining notes are on the crystal's structure and ground state.", "r²SCAN binds monovalent Cu in oxides too weakly against divalent Cu and the metal, by about 0.1 eV for each Cu atom in our test against measurement. So it makes Cu₂O unstable against CuO and Cu, though the real one is stable.", "Without a U, the gap in r²SCAN+rVV10 of a compound with moments on an open d shell can be several times too narrow.", "r²SCAN+rVV10 can choose the wrong magnetic order, or give one to a crystal that really has none."], "caution": "Some of these results are doubtful; see the notes after them.", "structure": {"cell": {"a": 5.295, "b": 5.892, "c": 11.107, "alpha": 88.83, "beta": 84.39, "gamma": 88.04}, "sites": [["Cu", "1a", 0, 0, 0], ["H", "2i", 0.223, 0.2435, 0.1716], ["H", "2i", 0.3039, 0.0144, 0.2325], ["H", "2i", 0.2771, 0.6708, 1.0032], ["H", "2i", 0.4212, 0.8415, 0.9052], ["C", "2i", 0.0612, 0.3789, 0.8375], ["C", "2i", 0.2077, 0.4524, 0.7163], ["S", "2i", 0.2018, 0.2072, 0.6132], ["O", "2i", 0.0566, 0.8494, 0.3903], ["O", "2i", 0.149, 0.5298, 0.1342], ["O", "2i", 0.1744, 0.2181, 0.8889], ["O", "2i", 0.2548, 0.7767, 0.9351], ["O", "2i", 0.2908, 0.0891, 0.1548], ["O", "2i", 0.396, 0.0438, 0.6346], ["F", "2i", 0.0954, 0.631, 0.6648], ["F", "2i", 0.287, 0.3352, 0.4918], ["F", "2i", 0.451, 0.4949, 0.7257]], "relaxed_in": "r²SCAN+rVV10", "starting_structure": "a measured one from the Crystallography Open Database"}, "values": {"refractive_index_at_long_wavelengths": 1.51, "electronic_permittivity": 2.28, "refractive_index_at_589_nm": 1.52, "refractive_index_at_589_nm_by_polarisation": {"at 42° from c": 1.45, "at 50° from c": 1.52, "at 45° from a": 1.58}, "birefringence_at_long_wavelengths": 0.13, "birefringence_at_589_nm": 0.135, "abbe_number": 77, "onset_of_direct_absorption_at_1_per_μm_eV": 6.18, "onset_above_band_gap_eV": 1.55, "onset_of_direct_absorption_at_10_per_μm_eV": 6.24, "direct_absorption_at_589_nm_per_μm": 0, "efficiency_of_an_ideal_solar_cell_0.5_μm_thick_by_direct_absorption_percent": 0.0}, "ground_state": {"method": "r²SCAN+rVV10", "program": "dft", "energy_above_hull_meV_per_atom": 184, "magnetic_order": "ferromagnetic", "kind_of_order_is_decided_in_this_method": false}, "notes_on_the_results": {"notes": ["Every transition is moved up by 2.98 eV, which makes the least direct gap 4.89 eV, as in HSE06. The band gap in HSE06 is 4.63 eV, and without a phonon or the flip of a spin nothing is absorbed between the two.", "The transition across r²SCAN+rVV10's least direct gap, at the zone-boundary point k = (0, 0.5, 0), is forbidden or nearly so: its Kane energy 2|p|²/m is under 0.01 eV. No transition at that point up to 3.0 eV higher has a mean Kane energy of 1 eV.", "Direct absorption that is under 1 per μm, but can still matter in a thick piece, begins at the least direct gap of 4.89 eV.", "Some polarisation reaches 1 per μm at 4.89 eV, but from 5.01 to 5.77 eV none does, and only at 7.12 eV do they all. The first polarisation lies nearly perpendicular to the bc plane and the last at 22° from c, 71° apart. In between, the strongest absorption falls back to 0.00 per μm, at 5.20 eV.", "Up to 12 eV, the mean ε₂, smoothed by 0.1 eV, has 7 peaks, of which the lowest in energy and the most prominent are 0.58 at 6.6 eV, 0.62 at 8.5 eV, 0.92 at 9.7 eV and 1.7 at 11.5 eV.", "The shift exceeds the gap that it corrects, so the strength of the absorption near the edge is uncertain. Where that absorption is strong, the index is uncertain too, even at long wavelengths. In a magnet one shift for all transitions is crude, and those within an ion's own shell, which colour many such crystals, are missing. Local fields, which are strong in a molecule or a molecular ion, would lower the index most along its bonds, and can halve the birefringence, though they hardly changed a carbonate's.", "A weaker band lies below the main absorption, and the onset at 1 per μm may be either's.", "The remaining notes are on the crystal's structure and ground state.", "Its volume ends 10% smaller and its cell's b ends 6% shorter than in the measured structure from which it began. The calculation leaves out thermal and zero-point expansion.", "The magnetic order is undecided, since the lowest states are too close to rank with confidence.", "The gap depends on the order: in r²SCAN+rVV10 and on the same k-points, another state, with opposed spins and no net moment, has a gap that is 0.06 eV wider."]}, "run_times": {"this_property": ["HSE06 single point with band energies (33 atoms, 24 k-points, bands at 4 k-points, spin-polarised): 92 s on 16 vCPUs (Intel Xeon).", "r²SCAN+rVV10 single point with independent-particle optics (33 atoms, 128 k-points, 168 bands, k·p interpolation between the k-points, spin-polarised): 2.6 min on 16 vCPUs (Intel Xeon).", "r²SCAN+rVV10 single point with independent-particle optics (33 atoms, 128 k-points, 1 k-point for the optics, 44 empty bands, spin-polarised): 2.4 min on 16 vCPUs (Intel Xeon).", "Together these used 1.7 vCPU-hours."]}}